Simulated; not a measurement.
{"formula": "La3BiO", "space_group": "Pm-3m", "property": "plasma frequency and Fermi velocity", "method": {"name": "r²SCAN+rVV10", "program": "Our DFT code and BoltzTraP2 26.3.1", "known_error": "In our tests on 28 metals, its plasma frequencies missed the measured ones by 13% in the median and were mostly too high, most of all in the magnets Fe and FeSn, at 1.7 and 2.6 times the measured."}, "notes": ["BoltzTraP2 interpolated the bands from 70 irreducible k-points. The sums over the Fermi surface are at 300 K, without spin–orbit coupling. The plasma frequency is Drude's, unscreened. All electrons are taken to have one mean free path λ, which isn't calculated. Correlations that make electrons heavier are left out."], "values": {"plasma_frequency_eV": 5.16, "rms_fermi_velocity_1e5_m_per_s": 5.09, "resistivity_times_mean_free_path_1e-16_ohm_m2": 9.99}, "structure": {"cell": {"a": 5.046}, "sites": [["La", "3c", 0, 0.5, 0.5], ["Bi", "1a", 0, 0, 0], ["O", "1b", 0.5, 0.5, 0.5]], "relaxed_in": "r²SCAN+rVV10", "starting_structure": "a calculated one from the Alexandria database"}, "ground_state": {"method": "r²SCAN+rVV10", "program": "our DFT code", "energy_above_hull_meV_per_atom": 98, "magnetic_order": "none"}, "repeats": [{"of": "a sum over the Fermi surface", "report": ["Fermi surface at 300 K, on the structure that our DFT code relaxed, by BoltzTraP2 on VASP's bands in r²SCAN+rVV10 without spin–orbit coupling.", "The plasma frequency is 5.16 eV in all directions. The root-mean-square velocity is 5.09 × 10⁵ m/s. On its own k-mesh and at 300 K, this sum has 1.01 states per eV and atom at the Fermi level.", "With one mean free path for all electrons, the resistivity times that path is 9.98 × 10⁻¹⁶ Ω m² in all directions.", "Each run chooses its own uniform k-mesh, which here has 1,458 points, so part of any difference from another run may be the mesh's."], "run_times": {"this_calculation": ["BoltzTraP2, band interpolation and Boltzmann transport, 2 runs (5 atoms, 5 bands): 5 s (35 irreducible k-points) and 5 s (70 irreducible k-points) on 4 vCPUs (AMD EPYC)."]}}], "notes_on_the_results": {"notes": ["On their own k-mesh, these sums have 1.01 states per eV and atom at the Fermi level."]}, "run_times": {"this_property": ["Our DFT code, r²SCAN+rVV10 single point with band energies, 2 runs (5 atoms, 500 k-points): 8 s (bands at 35 k-points) and 11 s (bands at 70 k-points) on 4 vCPUs (AMD EPYC).", "Our DFT code, r²SCAN+rVV10 single point with band energies (5 atoms, 500 k-points, bands at 320 k-points): 10 s on 16 vCPUs (AMD EPYC).", "BoltzTraP2, band interpolation and Boltzmann transport, 2 runs (5 atoms, 5 bands): 6 s (35 irreducible k-points) and 6 s (70 irreducible k-points) on 4 vCPUs (AMD EPYC).", "Together these used 4.7 vCPU-minutes."]}}